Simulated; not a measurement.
{"formula": "Y2W3O12", "space_group": "Pbcn", "property": "Seebeck coefficient against doping and temperature", "of": {"carriers": "electrons"}, "method": {"name": "Boltzmann equation at a constant relaxation time, on r²SCAN's bands with spin–orbit coupling", "program": "The DFT code and BoltzTraP2 26.3.1", "known_error": "In our only tests with gaps over 1 eV in r²SCAN, on three oxides and TiCoSb, whose gaps reach 2.2 eV, it fell short of all 14 measured coefficients, typically by a third. Our checks add no k-points between the lines that a note describes, so a value can occasionally be off by several times what they show, above all where many bands cross near an edge, as in a supercell."}, "notes": ["Each mass is that of one parabolic band with as many electrons and the same conductivity or Seebeck coefficient.", "The values without an axis are for grains of all orientations side by side.", "While one sign of carrier conducts, the coefficient depends on how the relaxation time changes with energy, and not on its length. The second set of values has scattering in proportion to the density of states, which in doped crystals missed measurements by more, nearly always falling short, and sometimes had the wrong sign.", "The highest power factor is sought among the dopings of 10¹⁷ to 10²¹ per cm³ that give the coefficient the carriers' own sign, and leave the Fermi level within 0.5 eV of the gap.", "Doping only moves the Fermi level in the static crystal's bands, which is crude at 10²¹ per cm³. Phonon drag and polarons are left out, and whether the crystal can be so doped or so heated isn't calculated.", "The remaining notes are on the crystal's structure and ground state.", "A real form can lie above another if it is made at high pressure or temperature. DFT can also misrank two forms, as r²SCAN puts rutile above anatase, and hcp Co above bcc.", "In a wide-gap oxide of Ti, V, Nb, Ta, Mo or W, the gap in r²SCAN is typically 0 to 15% below the measured edge of absorption, by our tests."], "caution": "The crystal's structure or ground state is in some doubt; see the notes after the results.", "structure": {"cell": {"a": 14.05, "b": 10.05, "c": 10.158}, "sites": [["Y", "8d", 0.1179, 0.2508, 0.032], ["W", "4c", 0, 0.5256, 0.25], ["W", "8d", 0.143, 0.1085, 0.3844], ["O", "8d", 0.0329, 0.1802, 0.431], ["O", "8d", 0.0616, 0.3727, 0.8646], ["O", "8d", 0.0831, 0.4232, 0.1662], ["O", "8d", 0.139, 0.0658, 0.9121], ["O", "8d", 0.1627, 0.1394, 0.2145], ["O", "8d", 0.236, 0.18, 0.4794]], "relaxed_in": "r²SCAN", "starting_structure": "a calculated one from the Materials Project"}, "values": {"net_doping_per_cm3": [1e+18, 1e+19, 1e+20, 1e+21], "seebeck_coefficient_microvolt_per_K": {"300 K": [-606, -408, -212, -53], "600 K": [-684, -486, -288, -102], "900 K": [-729, -530, -333, -139]}, "seebeck_coefficient_with_scattering_by_density_of_states_microvolt_per_K": {"300 K": [-570, -372, -171, 21], "600 K": [-635, -437, -238, -42], "900 K": [-682, -484, -285, -89]}, "seebeck_coefficient_by_axis_microvolt_per_K": {"a": {"300 K": [-755, -558, -372, -141], "600 K": [-780, -582, -381, -166], "900 K": [-789, -590, -391, null]}, "b": {"300 K": [-598, -400, -202, -31], "600 K": [-669, -471, -273, -85], "900 K": [-715, -517, -319, -125]}, "c": {"300 K": [-602, -403, -206, -37], "600 K": [-674, -475, -278, -90], "900 K": [-719, -521, -323, -129]}}, "conductivity_over_relaxation_time_1e18_per_ohm_m_s": {"300 K": [0.016, 0.16, 1.6, 8.8], "600 K": [0.0092, 0.091, 0.88, 6.0], "900 K": [0.0057, 0.057, 0.55, 4.2]}, "conductivity_over_relaxation_time_by_axis_1e18_per_ohm_m_s": {"a": {"300 K": [0.002, 0.02, 0.22, 4.6], "600 K": [0.0032, 0.032, 0.32, 3.5], "900 K": [0.0028, 0.028, 0.28, null]}, "b": {"300 K": [0.024, 0.24, 2.3, 11], "600 K": [0.012, 0.12, 1.2, 7.2], "900 K": [0.0072, 0.072, 0.69, 5.0]}, "c": {"300 K": [0.022, 0.22, 2.1, 11], "600 K": [0.012, 0.12, 1.1, 7.2], "900 K": [0.007, 0.07, 0.68, 5.0]}}, "fermi_level_above_the_conduction_band_bottom_eV": {"300 K": [-0.13, -0.07, 0.0, 0.1], "600 K": [-0.32, -0.2, -0.08, 0.07], "900 K": [-0.54, -0.36, -0.18, 0.02]}, "conductivity_mass_in_electron_masses": {"300 K": [1.7, 1.7, 1.8, 3.2], "600 K": [3.1, 3.1, 3.2, 4.7], "900 K": [5.0, 5.0, 5.1, 6.7]}, "seebeck_mass_in_electron_masses": {"300 K": [2.4, 2.4, 2.3, 1.8], "600 K": [2.2, 2.2, 2.2, 1.9], "900 K": [2.1, 2.1, 2.0, 1.8]}, "highest_power_factor_over_relaxation_time_1e10_W_per_m_K2_s": {"300 K": 7.2, "600 K": 9.3, "900 K": 9.4}, "doping_at_that_power_factor_per_cm3": {"300 K": 2e+20, "600 K": 3e+20, "900 K": 5e+20}, "seebeck_coefficient_at_that_power_factor_microvolt_per_K": {"300 K": -177, "600 K": -192, "900 K": -196}, "gap_of_these_bands_eV": 5.07}, "ground_state": {"method": "r²SCAN", "program": "dft", "energy_above_hull_meV_per_atom": 17, "magnetic_order": "none"}, "notes_on_the_results": {"notes": ["The bands have a gap of 5.07 eV, against a gap of 5.09 eV without spin–orbit coupling.", "The sums count the calculated bands' states within 1.2 eV of the band edges, with BoltzTraP2's limit on the Fermi function's argument (fd._FD_XMAX) set to 60. For the second set, our script finds the mean squared velocity at each energy in bins of 0.005 meV, on up to eight randomly shifted k-meshes.", "BoltzTraP2 interpolated the bands from 84 k-points that symmetry leaves distinct, and misses further points near the edges by about 4 meV. The crystal's lattice planes lie up to 14.1 Å apart, so each k-point near a band edge was put on a line of 12 across the zone, at right angles to those planes. As a check, the sums were repeated with lines of half as many, and with a Fourier series that is smoother from one line to the next, each time with other random shifts. That changes the given tables of Seebeck coefficients and conductivities by 5% or less, with a coefficient's size taken as at least 86 μV/K and at most 500. Any that it changes by over 5%, or doesn't give, is null, as is an axis's coefficient wherever its conductivity is. So is any mass or power factor that rests on one, or itself changes by over 10%, or whose best doping isn't settled.", "The remaining notes are on the crystal's structure and ground state.", "The crystal lies 17 meV per atom above another structure of this formula, one built by analogy in space group C2/c."]}, "run_times": {"this_property": ["r²SCAN+SOC single point with band energies, 2 runs (68 atoms, 8 k-points): 99 s (bands at 12 k-points) and 3.7 min (bands at 51 k-points) on 16 vCPUs.", "r²SCAN+SOC single point with band energies (68 atoms, 8 k-points, bands at 59 k-points): 6.6 min on 16 vCPUs (Intel Xeon).", "BoltzTraP2, band interpolation and Boltzmann transport, 3 runs (68 atoms, 85 bands): from 47 s (48 irreducible k-points) to 52 s (84 irreducible k-points) on 4 vCPUs (AMD EPYC), summing to 2.5 min.", "Together these used 3.3 vCPU-hours."]}}